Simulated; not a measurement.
{"material": "amorphous SiO₂/largely crystalline HfO₂ with an oxide layer of 75% Ho and 25% Ce", "family": "dipole layers between amorphous silica and largely crystalline hafnia", "design": {"dopant": "Ho", "codopant": "Ce", "share": 25}, "added_cations_1e14_per_cm2": {"Ce": 1.81, "Ho": 5.44}, "method": "Learned potentials made this structure. NEP89 quenched the two films, and PET-MAD relaxed them, and then, with every mass set to 25 u, melted the middle of the stack at 5000 K, held it at 3200 K for 4.5 ps, cooled it to 1400 K in 9 ps and then to 100 K, and relaxed it. r²SCAN in our DFT code at 500 eV (PAW, Γ point, dipole correction) then relaxed it for up to 12 steps, towards 0.12 eV/Å. Atoms tagged 0 stayed where the potentials put them, and those tagged 2 moved as one body. The undoped stacks' and crystalline oxides' values were calculated beforehand in our DFT code, with the same PAW files. A threshold shift is the vacuum step of a blank, which is the same stack with a layer of HfO₂, less this stack's. The learned potential is poor for open 4f shells, so it melted Y in place of Ho, and only the DFT relaxation tells the two apart. There Ho is trivalent, with its 4f electrons held in the core, so their levels are left out of the gap.", "check_against_measurements": "This method missed its check: for six elements, differences between mean shifts were 0.32 V off, where 0.25 was allowed and predicting no change gives 0.44. That supports a large change's direction, and not its size. The other quantities are unchecked. No measured shift was compared for Ce. No measured shift was compared for Ho.", "limits": "There is no silicon channel, gate metal or fixed charge, and the layer was put at the interface by hand. The potentials have no explicit long-range electrostatics. PET-MAD's energies favour large dipoles more than r²SCAN's do, so it probably exaggerates differences between layers. The slab's free faces can set its gap. The melt's height is fixed by an assumed volume for each oxide, which the added thickness mostly repeats.", "note": "This is one small glass. Its step scatters from glass to glass by 0.6 to 1.2 V, depending on the layer, so only the mean of many is a prediction. A state's shares are as our DFT code divides it among the atoms, and another division would give other shares.", "caution": "Some of these results are doubtful; see the notes after them.", "zero_of_the_shifts": "The blank only adds HfO₂ to HfO₂, which should shift nothing, yet its vacuum step lies 0.26 ± 0.05 V from that of the stack with no layer, for an unknown cause. So the zero of these shifts is unsure by about that much, and those from the blank were mostly more negative than the measured ones.", "threshold_shift_of_all_cells_V": {"mean": -0.411, "standard_error": 0.067, "cells": 126, "mean_from_the_stack_with_no_layer": -0.133}, "r2SCAN": {"vacuum_step_hafnia_less_silica_eV": -1.617, "slab_gap_eV": 1.65, "highest_filled_state_shares": {"Si": 0.01, "O": 0.85, "Hf": 0.01, "Ho": 0.02, "Ce": 0.11}, "lowest_empty_state_shares": {"Si": 0.0, "O": 0.04, "Hf": 0.0, "Ho": 0.0, "Ce": 0.96}, "threshold_shift_V": 0.213, "largest_force_left_eV_per_angstrom": 0.405, "dopants": {"Ce": {"effective_coordination_number": 4.38, "oxygen_bond_angstrom": 2.195, "share_of_its_oxygens_on_Si": 0.22, "share_of_its_oxygens_on_Hf": 0.56}, "Ho": {"effective_coordination_number": 5.34, "oxygen_bond_angstrom": 2.257, "share_of_its_oxygens_on_Si": 0.58, "share_of_its_oxygens_on_Hf": 0.52}}, "Si_O_Si_bridges": 40, "oxygens_on_one_Si": 16, "O_O_bonds": 0}, "structure_from_the_learned_potentials": {"cell_angstrom": [10.5, 10.5, 29.0], "elements": "Si O Si O O Si Si O Si O O O O Si O Si O O O O Si O Si O O Si Si Si O O O O Si O O Si O O O Si O O O Si O Si O O O O O O O Si Si O O O O O O O Si Si Si O Si O O Si O O O Hf O O O Hf Hf O Hf O O O O O O O O O O Hf O O O Hf O O O Hf O O O O O Hf O O O Hf O Hf O Hf Hf O Hf O O O O O Hf Hf O Hf Hf O O O Hf O Hf Hf O O Hf O O O Hf O Hf Hf O Ho O O Ho O O O Ce O O Ce O O Ho Ho O O Ho Ho O", "tags": "000011000110111111111010000111101010110101001101010011001110000000001100122111212212122122211111112122112221221221221211122211112212211221222111111111111111111111111", "positions_angstrom": [[4.75, 7.036, 8.513], [2.42, 5.132, 5.767], [0.911, 1.338, 6.032], [9.968, 1.146, 5.263], [5.702, 2.889, 11.921], [7.249, 5.57, 9.158], [4.015, 5.354, 6.145], [6.361, 6.863, 8.723], [9.177, 10.267, 5.696], [0.066, 8.694, 9.791], [7.668, 2.594, 14.49], [8.077, 5.046, 7.866], [2.551, 4.504, 10.335], [7.6, 1.209, 15.312], [6.282, 4.376, 9.792], [0.328, 10.183, 10.462], [1.86, 0.35, 10.174], [6.518, 9.261, 17.973], [4.401, 0.38, 9.088], [4.368, 7.548, 13.02], [1.4, 4.636, 9.287], [4.184, 5.686, 7.754], [4.357, 9.15, 12.774], [8.884, 2.545, 7.978], [4.571, 6.675, 5.356], [6.017, 2.934, 6.12], [1.333, 4.062, 6.36], [4.637, 3.284, 13.122], [2.418, 8.707, 9.009], [7.888, 8.172, 13.33], [5.848, 9.77, 12.811], [9.097, 10.41, 7.336], [9.288, 4.515, 10.931], [2.568, 8.235, 5.376], [3.652, 9.623, 11.346], [8.727, 3.839, 7.004], [0.269, 10.421, 12.048], [6.639, 1.612, 9.817], [7.56, 3.459, 5.915], [7.458, 9.689, 12.899], [10.188, 4.301, 6.367], [5.994, 8.15, 15.191], [1.618, 2.688, 5.526], [0.97, 7.788, 8.728], [1.048, 6.236, 8.978], [6.655, 3.025, 10.635], [4.386, 8.223, 7.452], [8.241, 3.179, 11.068], [6.209, 0.022, 7.372], [9.801, 0.753, 9.761], [0.701, 8.116, 7.194], [10.209, 9.089, 5.175], [10.446, 4.1, 9.857], [3.207, 9.947, 9.764], [6.171, 10.5, 5.742], [0.667, 1.459, 7.632], [8.383, 5.745, 10.331], [3.127, 2.901, 12.677], [4.224, 7.179, 9.991], [5.818, 1.536, 5.28], [7.659, 10.104, 5.166], [1.819, 3.884, 7.882], [4.148, 8.184, 5.83], [5.887, 1.155, 8.481], [1.2, 8.951, 5.89], [4.926, 4.071, 5.727], [9.696, 1.158, 8.222], [5.078, 9.391, 5.24], [9.809, 4.596, 12.423], [7.484, 7.564, 14.784], [1.77, 10.483, 5.902], [5.759, 2.565, 7.69], [1.876, 5.84, 18.149], [4.312, 2.47, 23.41], [0.312, 9.474, 21.822], [4.576, 4.577, 19.325], [3.144, 0.84, 16.409], [5.409, 9.182, 19.625], [6.978, 7.72, 22.307], [10.073, 6.697, 17.733], [4.314, 5.969, 23.409], [3.169, 0.721, 23.832], [3.896, 2.033, 18.786], [5.611, 7.719, 23.779], [3.558, 7.581, 15.952], [0.314, 5.972, 21.821], [5.562, 9.473, 21.823], [8.972, 9.641, 18.165], [0.359, 4.22, 23.776], [8.088, 2.47, 22.018], [8.09, 5.971, 22.016], [5.566, 2.664, 19.631], [6.903, 7.743, 20.164], [4.716, 4.915, 13.301], [6.621, 2.644, 17.954], [8.344, 7.746, 17.938], [8.666, 1.302, 16.529], [1.381, 0.757, 20.154], [8.418, 4.221, 23.829], [0.129, 6.178, 19.633], [5.559, 2.472, 21.823], [3.17, 7.721, 23.831], [1.719, 7.402, 20.216], [7.193, 6.032, 17.909], [0.309, 2.469, 21.819], [9.563, 2.469, 23.406], [3.167, 4.221, 23.834], [9.268, 1.149, 19.512], [5.609, 4.22, 23.779], [9.566, 9.47, 23.41], [6.279, 0.69, 16.146], [9.563, 5.969, 23.407], [0.362, 0.722, 23.779], [0.639, 4.383, 16.99], [1.727, 4.221, 22.306], [2.84, 9.472, 22.019], [10.356, 9.748, 19.618], [5.562, 5.97, 21.822], [3.923, 9.76, 18.458], [6.925, 4.176, 20.259], [1.152, 9.519, 18.111], [8.42, 0.722, 23.834], [4.314, 9.471, 23.408], [6.977, 0.721, 22.308], [4.912, 2.521, 14.509], [6.166, 5.909, 19.58], [3.071, 5.854, 19.732], [9.548, 4.078, 16.01], [2.837, 2.472, 22.021], [2.841, 5.97, 22.019], [7.602, 0.652, 18.065], [5.61, 0.722, 23.781], [1.726, 0.72, 22.304], [4.845, 6.423, 14.84], [7.024, 5.997, 14.718], [8.089, 9.471, 22.026], [1.728, 7.721, 22.305], [1.672, 4.37, 20.275], [8.42, 7.718, 23.833], [0.361, 7.722, 23.778], [6.976, 4.221, 22.305], [9.94, 4.331, 18.964], [2.45, 0.666, 18.272], [0.142, 2.6, 19.695], [8.118, 10.466, 11.706], [7.462, 4.276, 16.103], [0.979, 5.849, 15.553], [6.391, 0.681, 19.951], [2.186, 0.907, 12.702], [1.164, 2.432, 18.023], [0.584, 2.186, 13.465], [4.513, 7.25, 19.475], [1.104, 4.36, 13.749], [9.533, 7.844, 19.876], [2.198, 3.622, 15.842], [4.086, 2.915, 16.432], [8.037, 0.098, 14.194], [5.049, 4.859, 16.142], [1.494, 7.522, 16.677], [9.125, 1.647, 12.693], [1.962, 5.896, 12.906], [3.497, 9.957, 13.901], [4.626, 9.648, 16.136], [3.628, 5.883, 11.552], [8.521, 7.901, 15.952]]}, "structure_after_r2SCAN": {"cell_angstrom": [10.5, 10.5, 29.0], "elements": "Si O Si O O Si Si O Si O O O O Si O Si O O O O Si O Si O O Si Si Si O O O O Si O O Si O O O Si O O O Si O Si O O O O O O O Si Si O O O O O O O Si Si Si O Si O O Si O O O Hf O O O Hf Hf O Hf O O O O O O O O O O Hf O O O Hf O O O Hf O O O O O Hf O O O Hf O Hf O Hf Hf O Hf O O O O O Hf Hf O Hf Hf O O O Hf O Hf Hf O O Hf O O O Hf O Hf Hf O Ho O O Ho O O O Ce O O Ce O O Ho Ho O O Ho Ho O", "tags": "000011000110111111111010000111101010110101001101010011001110000000001100122111212212122122211111112122112221221221221211122211112212211221222111111111111111111111111", "positions_angstrom": [[4.75, 7.036, 8.513], [2.42, 5.132, 5.767], [0.911, 1.338, 6.032], [9.968, 1.146, 5.263], [5.824, 2.798, 11.926], [7.242, 5.573, 9.145], [4.015, 5.354, 6.145], [6.361, 6.863, 8.723], [9.177, 10.267, 5.696], [0.029, 8.655, 9.746], [7.895, 2.135, 14.098], [8.077, 5.046, 7.866], [2.472, 4.392, 10.41], [7.912, 0.776, 14.969], [6.28, 4.375, 9.814], [0.335, 10.104, 10.434], [1.868, 0.322, 10.184], [6.719, 8.929, 17.69], [4.392, 0.43, 9.052], [4.481, 7.444, 12.814], [1.389, 4.621, 9.287], [4.184, 5.686, 7.754], [4.503, 9.046, 12.598], [8.884, 2.545, 7.978], [4.571, 6.675, 5.356], [6.017, 2.934, 6.12], [1.333, 4.062, 6.36], [4.83, 3.149, 13.187], [2.4, 8.737, 8.965], [7.877, 7.761, 13.072], [6.019, 9.598, 12.645], [9.097, 10.41, 7.336], [9.292, 4.58, 10.892], [2.568, 8.235, 5.376], [3.738, 9.612, 11.242], [8.727, 3.839, 7.004], [0.328, 10.196, 12.027], [6.703, 1.606, 9.792], [7.56, 3.459, 5.915], [7.623, 9.308, 12.617], [10.188, 4.301, 6.367], [6.071, 7.893, 15.026], [1.618, 2.688, 5.526], [0.97, 7.788, 8.728], [1.134, 6.241, 8.999], [6.722, 3.016, 10.622], [4.386, 8.223, 7.452], [8.307, 3.198, 11.033], [6.209, 0.022, 7.372], [9.854, 0.774, 9.783], [0.701, 8.116, 7.194], [10.209, 9.089, 5.175], [10.405, 4.131, 9.788], [3.219, 9.956, 9.704], [6.171, 10.5, 5.742], [0.667, 1.459, 7.632], [8.356, 5.785, 10.308], [3.359, 2.565, 12.884], [4.185, 7.211, 9.963], [5.818, 1.536, 5.28], [7.659, 10.104, 5.166], [1.819, 3.884, 7.882], [4.148, 8.184, 5.83], [5.887, 1.155, 8.481], [1.2, 8.951, 5.89], [4.926, 4.071, 5.727], [9.696, 1.158, 8.222], [5.078, 9.391, 5.24], [9.858, 4.849, 12.327], [7.506, 7.204, 14.56], [1.77, 10.483, 5.902], [5.759, 2.565, 7.69], [2.001, 5.553, 17.768], [4.478, 2.145, 23.074], [0.478, 9.149, 21.486], [4.694, 4.244, 18.976], [3.276, 0.729, 16.118], [5.582, 8.865, 19.29], [7.144, 7.395, 21.971], [10.151, 6.297, 17.446], [4.481, 5.644, 23.073], [3.335, 0.396, 23.496], [4.02, 1.761, 18.522], [5.777, 7.393, 23.443], [3.525, 7.538, 15.666], [0.48, 5.647, 21.485], [5.729, 9.148, 21.487], [9.171, 9.279, 17.822], [0.525, 3.895, 23.44], [8.254, 2.145, 21.682], [8.257, 5.645, 21.68], [5.754, 2.321, 19.285], [7.062, 7.401, 19.821], [4.716, 4.784, 13.18], [6.785, 2.288, 17.606], [8.419, 7.405, 17.659], [8.963, 0.916, 16.192], [1.566, 0.428, 19.825], [8.585, 3.895, 23.493], [0.268, 5.856, 19.352], [5.726, 2.146, 21.487], [3.336, 7.396, 23.495], [1.858, 7.089, 19.886], [7.236, 5.724, 17.571], [0.475, 2.144, 21.483], [9.73, 2.144, 23.07], [3.334, 3.896, 23.498], [9.486, 0.822, 19.155], [5.776, 3.894, 23.443], [9.733, 9.144, 23.074], [6.607, 0.251, 15.799], [9.729, 5.644, 23.07], [0.528, 0.396, 23.442], [0.375, 4.272, 16.622], [1.893, 3.895, 21.97], [3.006, 9.146, 21.683], [10.528, 9.426, 19.283], [5.729, 5.645, 21.486], [4.139, 9.527, 18.098], [7.061, 3.856, 19.922], [1.33, 9.202, 17.779], [8.587, 0.397, 23.498], [4.48, 9.145, 23.072], [7.143, 0.395, 21.972], [5.35, 2.701, 14.66], [6.269, 5.576, 19.246], [3.198, 5.557, 19.332], [9.266, 3.816, 15.795], [3.004, 2.146, 21.685], [3.007, 5.644, 21.683], [7.823, 0.314, 17.704], [5.776, 0.397, 23.445], [1.893, 0.394, 21.968], [4.799, 6.309, 14.663], [6.94, 5.67, 14.508], [8.255, 9.146, 21.689], [1.895, 7.395, 21.969], [1.818, 4.064, 19.933], [8.586, 7.392, 23.497], [0.527, 7.396, 23.441], [7.142, 3.895, 21.969], [10.042, 4.019, 18.704], [2.625, 0.355, 17.971], [0.358, 2.307, 19.346], [8.256, 10.01, 11.363], [7.183, 3.793, 15.675], [0.818, 5.663, 15.222], [6.579, 0.361, 19.627], [2.243, 0.737, 12.588], [1.391, 2.169, 17.703], [0.593, 2.153, 12.9], [4.639, 6.963, 19.181], [1.216, 4.287, 13.358], [9.683, 7.524, 19.562], [1.968, 3.441, 15.485], [3.76, 2.922, 16.354], [8.372, -0.319, 13.849], [4.745, 4.843, 16.073], [1.523, 7.283, 16.361], [9.182, 1.334, 12.314], [2.178, 5.923, 12.773], [3.68, 9.852, 13.754], [4.737, 9.513, 15.808], [3.777, 5.761, 11.425], [8.599, 7.533, 15.677]]}, "notes_on_the_results": {"known_limit": "Where our DFT code holds a lanthanide's 4f shell in the core, it uses pslibrary's PAW files with an added f projector. That projector was set by agreement with VASP, so a repeat in VASP isn't wholly independent. "}, "run_times": ["melt and quench of 2 cells with the learned potential PET-MAD, 64 runs (165 atoms): 2,097 to 5,542 s each on 4 vCPUs (AMD EPYC, Intel Xeon).", "r²SCAN relaxation in our DFT code, 128 runs (165 atoms): 341 to 6,477 s each on 16 vCPUs (AMD EPYC, Intel Xeon).", "HSE06 single point in our DFT code, 4 runs (165 atoms): 601 to 777 s each on 16 vCPUs (AMD EPYC)."]}